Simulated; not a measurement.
{"series": "a molecule that takes the H off one passivated site (at H106, a dangling bond on Si, backed by three Si (a centre of the Pb family)) in a stack of SiO₂ on Si(001) (model 3), by the molecule", "what_changes": "the molecule", "about": "These values are gathered from the members' own records, and the series may have further members that aren't given here. A pair of members is compared in the methods that have both. The methods disagree on it if two put it in opposite orders, each by more than any stated margin, and it's otherwise too close to tell if one is within that margin. Signs are counted likewise. A percentage is null where the mean size is within the margin. Agreement between methods doesn't show that they're right.", "quantities": [{"quantity": "the barrier from the start, in eV", "methods_and_checks": [{"for": ["HCl", "HF"], "about": "Plane-wave PAW DFT, with waves that fade out about a cutoff of 510 eV and end at 561, the one k-point (¼, ¼, ¼) and 0.01 eV of Gaussian smearing. A learned potential proposed each route, and r²SCAN and HSE06 each relaxed its ends and its elastic band, unless a member's note says otherwise. The other hybrids are single points on HSE06's path, and the other functionals on r²SCAN's. Each member has its own lowest route, so the partner atoms can differ, as well as what the series changes. A route has a start and an end. Each is this route's own local minimum, with the reactants or the products side by side, and their lowest form can lie well under it. A site alone was relaxed once from the clean stack's structure, with no search for lower forms. Against 10 measured activation energies of H₂'s reaction with dangling bonds and of the H's loss, with zero-point terms, HSE06 was 0.35 eV off on average (16% of their size). That missed our marks, but beat predicting no change between like cases. The others' mean misses were: HISS 0.36 eV (17%), r²SCAN 0.39 eV (18%). At the Si and Ge of a channel, its barriers counted from H₂ in the gas were on average 0.33 eV too low (21%), and its energies to free an H atom 0.48 eV too high (18%). Some of the measured barriers count from H₂ dissolved in the oxide, which could move that first error by 0.1 eV (6%) either way. Those are all in Si, SiGe, SiC or SiO₂, and no other material's, passivant's or step's energy was checked. On SiO₂ on Si(001) (model 3): The disorder of so small a cell leaves a built-in field of about 0.5 V/nm in the film, in HSE06, which shifts its levels with depth."}, {"for": ["H₂", "H₂O", "NH₃"], "about": "Plane-wave PAW DFT, with waves that fade out about a cutoff of 510 eV and end at 561, the one k-point (¼, ¼, ¼) and 0.01 eV of Gaussian smearing. A learned potential proposed each route, and r²SCAN and HSE06 each relaxed its ends and its elastic band, unless a member's note says otherwise. The other hybrids are single points on HSE06's path, and the other functionals on r²SCAN's. Each member has its own lowest route, so the partner atoms can differ, as well as what the series changes. A route has a start and an end. Each is this route's own local minimum, with the reactants or the products side by side, and their lowest form can lie well under it. Against 10 measured activation energies of H₂'s reaction with dangling bonds and of the H's loss, with zero-point terms, HSE06 was 0.35 eV off on average (16% of their size). That missed our marks, but beat predicting no change between like cases. The others' mean misses were: HISS 0.36 eV (17%), r²SCAN 0.39 eV (18%). At the Si and Ge of a channel, its barriers counted from H₂ in the gas were on average 0.33 eV too low (21%), and its energies to free an H atom 0.48 eV too high (18%). Some of the measured barriers count from H₂ dissolved in the oxide, which could move that first error by 0.1 eV (6%) either way. Those are all in Si, SiGe, SiC or SiO₂, and no other material's, passivant's or step's energy was checked. On SiO₂ on Si(001) (model 3): The disorder of so small a cell leaves a built-in field of about 0.5 V/nm in the film, in HSE06, which shifts its levels with depth."}], "members": [{"member": "HCl", "HSE06": 0.95, "HISS": 1.09, "r²SCAN": 0.87, "r²SCAN+rVV10": 0.87, "RPBE": 0.81}, {"member": "HF", "note": "In r²SCAN another route's end, with the products placed otherwise, lies 0.14 eV under this one's, so the barrier from there is that much higher.", "HSE06": 1.63, "HISS": 1.77, "r²SCAN": 1.54, "r²SCAN+rVV10": 1.53, "RPBE": 1.4}, {"member": "H₂", "HSE06": 2.59, "HISS": 2.79, "r²SCAN": 2.57, "r²SCAN+rVV10": 2.56, "RPBE": 2.48}, {"member": "H₂O", "note": "In r²SCAN another route's start, with the reactants placed otherwise, lies 0.31 eV under this one's, so the barrier from there is that much higher.", "HSE06": 1.29, "HISS": 1.47, "r²SCAN": 1.27, "r²SCAN+rVV10": 1.27, "RPBE": 1.11}, {"member": "NH₃", "HSE06": 1.3, "HISS": 1.45, "r²SCAN": 1.34, "r²SCAN+rVV10": 1.33, "RPBE": 1.2}], "agreement": {"margin": 0.05, "all methods": {"on_each_member's_sign": {"agree": 5, "disagree": 0}, "on_each_pair's_order": {"agree": 9, "disagree": 0, "too_close_to_tell": 1}}, "HISS against HSE06": {"on_each_member's_sign": {"agree": 5, "disagree": 0}, "on_each_pair's_order": {"agree": 9, "disagree": 0, "too_close_to_tell": 1}, "mean_difference": 0.162, "mean_absolute_difference_as_percent_of_the_mean_size": 10.4, "mean_absolute_difference_in_changes_between_members_as_percent_of_their_mean_size": 4.4}, "r²SCAN against HSE06": {"on_each_member's_sign": {"agree": 5, "disagree": 0}, "on_each_pair's_order": {"agree": 9, "disagree": 0, "too_close_to_tell": 1}, "mean_difference": -0.034, "mean_absolute_difference_as_percent_of_the_mean_size": 3.2, "mean_absolute_difference_in_changes_between_members_as_percent_of_their_mean_size": 8.8}, "r²SCAN+rVV10 against HSE06": {"on_each_member's_sign": {"agree": 5, "disagree": 0}, "on_each_pair's_order": {"agree": 9, "disagree": 0, "too_close_to_tell": 1}, "mean_difference": -0.04, "mean_absolute_difference_as_percent_of_the_mean_size": 3.4, "mean_absolute_difference_in_changes_between_members_as_percent_of_their_mean_size": 8.8}, "RPBE against HSE06": {"on_each_member's_sign": {"agree": 5, "disagree": 0}, "on_each_pair's_order": {"agree": 9, "disagree": 0, "too_close_to_tell": 1}, "mean_difference": -0.152, "mean_absolute_difference_as_percent_of_the_mean_size": 9.8, "mean_absolute_difference_in_changes_between_members_as_percent_of_their_mean_size": 9.1}}}, {"quantity": "the reverse barrier, in eV", "methods_and_checks": [{"for": ["HCl", "HF"], "about": "Plane-wave PAW DFT, with waves that fade out about a cutoff of 510 eV and end at 561, the one k-point (¼, ¼, ¼) and 0.01 eV of Gaussian smearing. A learned potential proposed each route, and r²SCAN and HSE06 each relaxed its ends and its elastic band, unless a member's note says otherwise. The other hybrids are single points on HSE06's path, and the other functionals on r²SCAN's. Each member has its own lowest route, so the partner atoms can differ, as well as what the series changes. A route has a start and an end. Each is this route's own local minimum, with the reactants or the products side by side, and their lowest form can lie well under it. A site alone was relaxed once from the clean stack's structure, with no search for lower forms. Against 10 measured activation energies of H₂'s reaction with dangling bonds and of the H's loss, with zero-point terms, HSE06 was 0.35 eV off on average (16% of their size). That missed our marks, but beat predicting no change between like cases. The others' mean misses were: HISS 0.36 eV (17%), r²SCAN 0.39 eV (18%). At the Si and Ge of a channel, its barriers counted from H₂ in the gas were on average 0.33 eV too low (21%), and its energies to free an H atom 0.48 eV too high (18%). Some of the measured barriers count from H₂ dissolved in the oxide, which could move that first error by 0.1 eV (6%) either way. Those are all in Si, SiGe, SiC or SiO₂, and no other material's, passivant's or step's energy was checked. On SiO₂ on Si(001) (model 3): The disorder of so small a cell leaves a built-in field of about 0.5 V/nm in the film, in HSE06, which shifts its levels with depth."}, {"for": ["H₂", "H₂O", "NH₃"], "about": "Plane-wave PAW DFT, with waves that fade out about a cutoff of 510 eV and end at 561, the one k-point (¼, ¼, ¼) and 0.01 eV of Gaussian smearing. A learned potential proposed each route, and r²SCAN and HSE06 each relaxed its ends and its elastic band, unless a member's note says otherwise. The other hybrids are single points on HSE06's path, and the other functionals on r²SCAN's. Each member has its own lowest route, so the partner atoms can differ, as well as what the series changes. A route has a start and an end. Each is this route's own local minimum, with the reactants or the products side by side, and their lowest form can lie well under it. Against 10 measured activation energies of H₂'s reaction with dangling bonds and of the H's loss, with zero-point terms, HSE06 was 0.35 eV off on average (16% of their size). That missed our marks, but beat predicting no change between like cases. The others' mean misses were: HISS 0.36 eV (17%), r²SCAN 0.39 eV (18%). At the Si and Ge of a channel, its barriers counted from H₂ in the gas were on average 0.33 eV too low (21%), and its energies to free an H atom 0.48 eV too high (18%). Some of the measured barriers count from H₂ dissolved in the oxide, which could move that first error by 0.1 eV (6%) either way. Those are all in Si, SiGe, SiC or SiO₂, and no other material's, passivant's or step's energy was checked. On SiO₂ on Si(001) (model 3): The disorder of so small a cell leaves a built-in field of about 0.5 V/nm in the film, in HSE06, which shifts its levels with depth."}], "members": [{"member": "HCl", "HSE06": 1.68, "HISS": 1.83, "r²SCAN": 1.68, "r²SCAN+rVV10": 1.68, "RPBE": 1.59}, {"member": "HF", "note": "In r²SCAN another route's end, with the products placed otherwise, lies 0.14 eV under this one's, so the barrier from there is that much higher.", "HSE06": 1.93, "HISS": 2.11, "r²SCAN": 1.95, "r²SCAN+rVV10": 1.95, "RPBE": 1.75}, {"member": "H₂", "HSE06": 2.46, "HISS": 2.66, "r²SCAN": 2.44, "r²SCAN+rVV10": 2.44, "RPBE": 2.3}, {"member": "H₂O", "note": "In r²SCAN another route's start, with the reactants placed otherwise, lies 0.31 eV under this one's, so the barrier from there is that much higher.", "HSE06": 1.76, "HISS": 1.94, "r²SCAN": 1.79, "r²SCAN+rVV10": 1.78, "RPBE": 1.69}, {"member": "NH₃", "HSE06": 1.06, "HISS": 1.23, "r²SCAN": 1.15, "r²SCAN+rVV10": 1.14, "RPBE": 0.99}], "agreement": {"margin": 0.05, "all methods": {"on_each_member's_sign": {"agree": 5, "disagree": 0}, "on_each_pair's_order": {"agree": 10, "disagree": 0}}, "HISS against HSE06": {"on_each_member's_sign": {"agree": 5, "disagree": 0}, "on_each_pair's_order": {"agree": 10, "disagree": 0}, "mean_difference": 0.176, "mean_absolute_difference_as_percent_of_the_mean_size": 9.9, "mean_absolute_difference_in_changes_between_members_as_percent_of_their_mean_size": 3.6}, "r²SCAN against HSE06": {"on_each_member's_sign": {"agree": 5, "disagree": 0}, "on_each_pair's_order": {"agree": 10, "disagree": 0}, "mean_difference": 0.024, "mean_absolute_difference_as_percent_of_the_mean_size": 1.8, "mean_absolute_difference_in_changes_between_members_as_percent_of_their_mean_size": 8.2}, "r²SCAN+rVV10 against HSE06": {"on_each_member's_sign": {"agree": 5, "disagree": 0}, "on_each_pair's_order": {"agree": 10, "disagree": 0}, "mean_difference": 0.02, "mean_absolute_difference_as_percent_of_the_mean_size": 1.6, "mean_absolute_difference_in_changes_between_members_as_percent_of_their_mean_size": 7.2}, "RPBE against HSE06": {"on_each_member's_sign": {"agree": 5, "disagree": 0}, "on_each_pair's_order": {"agree": 10, "disagree": 0}, "mean_difference": -0.114, "mean_absolute_difference_as_percent_of_the_mean_size": 6.4, "mean_absolute_difference_in_changes_between_members_as_percent_of_their_mean_size": 10.2}}}, {"quantity": "the reaction energy, in eV", "methods_and_checks": [{"for": ["HCl", "HF"], "about": "Plane-wave PAW DFT, with waves that fade out about a cutoff of 510 eV and end at 561, the one k-point (¼, ¼, ¼) and 0.01 eV of Gaussian smearing. A learned potential proposed each route, and r²SCAN and HSE06 each relaxed its ends and its elastic band, unless a member's note says otherwise. The other hybrids are single points on HSE06's path, and the other functionals on r²SCAN's. Each member has its own lowest route, so the partner atoms can differ, as well as what the series changes. A route has a start and an end. Each is this route's own local minimum, with the reactants or the products side by side, and their lowest form can lie well under it. A site alone was relaxed once from the clean stack's structure, with no search for lower forms. Against 10 measured activation energies of H₂'s reaction with dangling bonds and of the H's loss, with zero-point terms, HSE06 was 0.35 eV off on average (16% of their size). That missed our marks, but beat predicting no change between like cases. The others' mean misses were: HISS 0.36 eV (17%), r²SCAN 0.39 eV (18%). At the Si and Ge of a channel, its barriers counted from H₂ in the gas were on average 0.33 eV too low (21%), and its energies to free an H atom 0.48 eV too high (18%). Some of the measured barriers count from H₂ dissolved in the oxide, which could move that first error by 0.1 eV (6%) either way. Those are all in Si, SiGe, SiC or SiO₂, and no other material's, passivant's or step's energy was checked. On SiO₂ on Si(001) (model 3): The disorder of so small a cell leaves a built-in field of about 0.5 V/nm in the film, in HSE06, which shifts its levels with depth."}, {"for": ["H₂", "H₂O", "NH₃"], "about": "Plane-wave PAW DFT, with waves that fade out about a cutoff of 510 eV and end at 561, the one k-point (¼, ¼, ¼) and 0.01 eV of Gaussian smearing. A learned potential proposed each route, and r²SCAN and HSE06 each relaxed its ends and its elastic band, unless a member's note says otherwise. The other hybrids are single points on HSE06's path, and the other functionals on r²SCAN's. Each member has its own lowest route, so the partner atoms can differ, as well as what the series changes. A route has a start and an end. Each is this route's own local minimum, with the reactants or the products side by side, and their lowest form can lie well under it. Against 10 measured activation energies of H₂'s reaction with dangling bonds and of the H's loss, with zero-point terms, HSE06 was 0.35 eV off on average (16% of their size). That missed our marks, but beat predicting no change between like cases. The others' mean misses were: HISS 0.36 eV (17%), r²SCAN 0.39 eV (18%). At the Si and Ge of a channel, its barriers counted from H₂ in the gas were on average 0.33 eV too low (21%), and its energies to free an H atom 0.48 eV too high (18%). Some of the measured barriers count from H₂ dissolved in the oxide, which could move that first error by 0.1 eV (6%) either way. Those are all in Si, SiGe, SiC or SiO₂, and no other material's, passivant's or step's energy was checked. On SiO₂ on Si(001) (model 3): The disorder of so small a cell leaves a built-in field of about 0.5 V/nm in the film, in HSE06, which shifts its levels with depth."}], "members": [{"member": "HCl", "HSE06": -0.73, "HISS": -0.74, "r²SCAN": -0.81, "r²SCAN+rVV10": -0.81, "RPBE": -0.77}, {"member": "HF", "note": "In r²SCAN another route's end, with the products placed otherwise, lies 0.14 eV under this one's, so the barrier from there is that much higher.", "HSE06": -0.3, "HISS": -0.34, "r²SCAN": -0.42, "r²SCAN+rVV10": -0.41, "RPBE": -0.34}, {"member": "H₂", "HSE06": 0.14, "HISS": 0.12, "r²SCAN": 0.13, "r²SCAN+rVV10": 0.12, "RPBE": 0.18}, {"member": "H₂O", "note": "In r²SCAN another route's start, with the reactants placed otherwise, lies 0.31 eV under this one's, so the barrier from there is that much higher.", "HSE06": -0.47, "HISS": -0.47, "r²SCAN": -0.52, "r²SCAN+rVV10": -0.51, "RPBE": -0.58}, {"member": "NH₃", "HSE06": 0.24, "HISS": 0.22, "r²SCAN": 0.19, "r²SCAN+rVV10": 0.19, "RPBE": 0.21}], "agreement": {"margin": 0.05, "all methods": {"on_each_member's_sign": {"agree": 5, "disagree": 0}, "on_each_pair's_order": {"agree": 9, "disagree": 0, "too_close_to_tell": 1}}, "HISS against HSE06": {"on_each_member's_sign": {"agree": 5, "disagree": 0}, "on_each_pair's_order": {"agree": 10, "disagree": 0}, "mean_difference": -0.018, "mean_absolute_difference_as_percent_of_the_mean_size": 4.8, "mean_absolute_difference_in_changes_between_members_as_percent_of_their_mean_size": 3.5}, "r²SCAN against HSE06": {"on_each_member's_sign": {"agree": 5, "disagree": 0}, "on_each_pair's_order": {"agree": 10, "disagree": 0}, "mean_difference": -0.062, "mean_absolute_difference_as_percent_of_the_mean_size": 16.5, "mean_absolute_difference_in_changes_between_members_as_percent_of_their_mean_size": 9.8}, "r²SCAN+rVV10 against HSE06": {"on_each_member's_sign": {"agree": 5, "disagree": 0}, "on_each_pair's_order": {"agree": 10, "disagree": 0}, "mean_difference": -0.06, "mean_absolute_difference_as_percent_of_the_mean_size": 16.0, "mean_absolute_difference_in_changes_between_members_as_percent_of_their_mean_size": 8.6}, "RPBE against HSE06": {"on_each_member's_sign": {"agree": 5, "disagree": 0}, "on_each_pair's_order": {"agree": 9, "disagree": 0, "too_close_to_tell": 1}, "mean_difference": -0.036, "mean_absolute_difference_as_percent_of_the_mean_size": 13.8, "mean_absolute_difference_in_changes_between_members_as_percent_of_their_mean_size": 12.2}}}, {"quantity": "the top's height over the separated reactants, with the site neutral, any molecule in the gas and any carrier at the band edge of Si, in eV", "methods_and_checks": [{"for": ["HCl", "HF"], "about": "Plane-wave PAW DFT, with waves that fade out about a cutoff of 510 eV and end at 561, the one k-point (¼, ¼, ¼) and 0.01 eV of Gaussian smearing. A learned potential proposed each route, and r²SCAN and HSE06 each relaxed its ends and its elastic band, unless a member's note says otherwise. The other hybrids are single points on HSE06's path, and the other functionals on r²SCAN's. Each member has its own lowest route, so the partner atoms can differ, as well as what the series changes. A route has a start and an end. Each is this route's own local minimum, with the reactants or the products side by side, and their lowest form can lie well under it. A site alone was relaxed once from the clean stack's structure, with no search for lower forms. Against 10 measured activation energies of H₂'s reaction with dangling bonds and of the H's loss, with zero-point terms, HSE06 was 0.35 eV off on average (16% of their size). That missed our marks, but beat predicting no change between like cases. The others' mean misses were: HISS 0.36 eV (17%), r²SCAN 0.39 eV (18%). At the Si and Ge of a channel, its barriers counted from H₂ in the gas were on average 0.33 eV too low (21%), and its energies to free an H atom 0.48 eV too high (18%). Some of the measured barriers count from H₂ dissolved in the oxide, which could move that first error by 0.1 eV (6%) either way. Those are all in Si, SiGe, SiC or SiO₂, and no other material's, passivant's or step's energy was checked. On SiO₂ on Si(001) (model 3): The disorder of so small a cell leaves a built-in field of about 0.5 V/nm in the film, in HSE06, which shifts its levels with depth."}, {"for": ["H₂", "H₂O", "NH₃"], "about": "Plane-wave PAW DFT, with waves that fade out about a cutoff of 510 eV and end at 561, the one k-point (¼, ¼, ¼) and 0.01 eV of Gaussian smearing. A learned potential proposed each route, and r²SCAN and HSE06 each relaxed its ends and its elastic band, unless a member's note says otherwise. The other hybrids are single points on HSE06's path, and the other functionals on r²SCAN's. Each member has its own lowest route, so the partner atoms can differ, as well as what the series changes. A route has a start and an end. Each is this route's own local minimum, with the reactants or the products side by side, and their lowest form can lie well under it. Against 10 measured activation energies of H₂'s reaction with dangling bonds and of the H's loss, with zero-point terms, HSE06 was 0.35 eV off on average (16% of their size). That missed our marks, but beat predicting no change between like cases. The others' mean misses were: HISS 0.36 eV (17%), r²SCAN 0.39 eV (18%). At the Si and Ge of a channel, its barriers counted from H₂ in the gas were on average 0.33 eV too low (21%), and its energies to free an H atom 0.48 eV too high (18%). Some of the measured barriers count from H₂ dissolved in the oxide, which could move that first error by 0.1 eV (6%) either way. Those are all in Si, SiGe, SiC or SiO₂, and no other material's, passivant's or step's energy was checked. On SiO₂ on Si(001) (model 3): The disorder of so small a cell leaves a built-in field of about 0.5 V/nm in the film, in HSE06, which shifts its levels with depth."}], "members": [{"member": "HCl", "HSE06": 1.71, "HISS": 1.77, "r²SCAN": 1.38, "r²SCAN+rVV10": 1.09, "RPBE": 2.09}, {"member": "HF", "note": "In r²SCAN another route's end, with the products placed otherwise, lies 0.14 eV under this one's, so the barrier from there is that much higher.", "HSE06": 1.47, "HISS": 1.57, "r²SCAN": 1.2, "r²SCAN+rVV10": 1.05, "RPBE": 1.56}, {"member": "H₂", "HSE06": 2.74, "HISS": 2.89, "r²SCAN": 2.64, "r²SCAN+rVV10": 2.54, "RPBE": 2.83}, {"member": "H₂O", "note": "In r²SCAN another route's start, with the reactants placed otherwise, lies 0.31 eV under this one's, so the barrier from there is that much higher.", "HSE06": 1.57, "HISS": 1.68, "r²SCAN": 1.31, "r²SCAN+rVV10": 1.1, "RPBE": 1.85}, {"member": "NH₃", "HSE06": 1.5, "HISS": 1.58, "r²SCAN": 1.29, "r²SCAN+rVV10": 1.03, "RPBE": 1.88}], "agreement": {"margin": 0.05, "all methods": {"on_each_member's_sign": {"agree": 5, "disagree": 0}, "on_each_pair's_order": {"agree": 5, "disagree": 0, "too_close_to_tell": 5}}, "HISS against HSE06": {"on_each_member's_sign": {"agree": 5, "disagree": 0}, "on_each_pair's_order": {"agree": 9, "disagree": 0, "too_close_to_tell": 1}, "mean_difference": 0.1, "mean_absolute_difference_as_percent_of_the_mean_size": 5.6, "mean_absolute_difference_in_changes_between_members_as_percent_of_their_mean_size": 7.6}, "r²SCAN against HSE06": {"on_each_member's_sign": {"agree": 5, "disagree": 0}, "on_each_pair's_order": {"agree": 8, "disagree": 0, "too_close_to_tell": 2}, "mean_difference": -0.234, "mean_absolute_difference_as_percent_of_the_mean_size": 13.0, "mean_absolute_difference_in_changes_between_members_as_percent_of_their_mean_size": 18.9}, "r²SCAN+rVV10 against HSE06": {"on_each_member's_sign": {"agree": 5, "disagree": 0}, "on_each_pair's_order": {"agree": 6, "disagree": 0, "too_close_to_tell": 4}, "mean_difference": -0.436, "mean_absolute_difference_as_percent_of_the_mean_size": 24.2, "mean_absolute_difference_in_changes_between_members_as_percent_of_their_mean_size": 32.4}, "RPBE against HSE06": {"on_each_member's_sign": {"agree": 5, "disagree": 0}, "on_each_pair's_order": {"agree": 8, "disagree": 0, "too_close_to_tell": 2}, "mean_difference": 0.244, "mean_absolute_difference_as_percent_of_the_mean_size": 13.6, "mean_absolute_difference_in_changes_between_members_as_percent_of_their_mean_size": 31.6}}}, {"quantity": "the reaction energy between the separated reactants and products, in eV", "methods_and_checks": ["Plane-wave PAW DFT, with waves that fade out about a cutoff of 510 eV and end at 561, the one k-point (¼, ¼, ¼) and 0.01 eV of Gaussian smearing. A learned potential proposed each route, and r²SCAN and HSE06 each relaxed its ends and its elastic band, unless a member's note says otherwise. The other hybrids are single points on HSE06's path, and the other functionals on r²SCAN's. Each member has its own lowest route, so the partner atoms can differ, as well as what the series changes. A route has a start and an end. Each is this route's own local minimum, with the reactants or the products side by side, and their lowest form can lie well under it. A site alone was relaxed once from the clean stack's structure, with no search for lower forms. Against 10 measured activation energies of H₂'s reaction with dangling bonds and of the H's loss, with zero-point terms, HSE06 was 0.35 eV off on average (16% of their size). That missed our marks, but beat predicting no change between like cases. The others' mean misses were: HISS 0.36 eV (17%), r²SCAN 0.39 eV (18%). At the Si and Ge of a channel, its barriers counted from H₂ in the gas were on average 0.33 eV too low (21%), and its energies to free an H atom 0.48 eV too high (18%). Some of the measured barriers count from H₂ dissolved in the oxide, which could move that first error by 0.1 eV (6%) either way. Those are all in Si, SiGe, SiC or SiO₂, and no other material's, passivant's or step's energy was checked. On SiO₂ on Si(001) (model 3): The disorder of so small a cell leaves a built-in field of about 0.5 V/nm in the film, in HSE06, which shifts its levels with depth."], "members": [{"member": "HCl", "HSE06": -0.36, "HISS": -0.4, "r²SCAN": -0.59, "r²SCAN+rVV10": -0.78, "RPBE": -0.15}, {"member": "HF", "note": "In r²SCAN another route's end, with the products placed otherwise, lies 0.14 eV under this one's, so the barrier from there is that much higher.", "HSE06": -0.76, "HISS": -0.79, "r²SCAN": -0.97, "r²SCAN+rVV10": -1.01, "RPBE": -0.76}], "agreement": {"margin": 0.05, "all methods": {"on_each_member's_sign": {"agree": 2, "disagree": 0}, "on_each_pair's_order": {"agree": 1, "disagree": 0}}, "HISS against HSE06": {"on_each_member's_sign": {"agree": 2, "disagree": 0}, "on_each_pair's_order": {"agree": 1, "disagree": 0}, "mean_difference": -0.035, "mean_absolute_difference_as_percent_of_the_mean_size": 6.3, "mean_absolute_difference_in_changes_between_members_as_percent_of_their_mean_size": 2.5}, "r²SCAN against HSE06": {"on_each_member's_sign": {"agree": 2, "disagree": 0}, "on_each_pair's_order": {"agree": 1, "disagree": 0}, "mean_difference": -0.22, "mean_absolute_difference_as_percent_of_the_mean_size": 39.3, "mean_absolute_difference_in_changes_between_members_as_percent_of_their_mean_size": 5.0}, "r²SCAN+rVV10 against HSE06": {"on_each_member's_sign": {"agree": 2, "disagree": 0}, "on_each_pair's_order": {"agree": 1, "disagree": 0}, "mean_difference": -0.335, "mean_absolute_difference_as_percent_of_the_mean_size": 59.8, "mean_absolute_difference_in_changes_between_members_as_percent_of_their_mean_size": 42.5}, "RPBE against HSE06": {"on_each_member's_sign": {"agree": 2, "disagree": 0}, "on_each_pair's_order": {"agree": 1, "disagree": 0}, "mean_difference": 0.105, "mean_absolute_difference_as_percent_of_the_mean_size": 18.7, "mean_absolute_difference_in_changes_between_members_as_percent_of_their_mean_size": 52.5}}}]}